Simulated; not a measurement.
{"formula": "EuWO4", "space_group": "I4_1/a", "property": "band gap", "method": {"name": "HSE06, without phonons or spin–orbit coupling", "program": "our DFT code", "known_error": "In our tests on three rock-salt chalcogenides of divalent europium, HSE06's gap was 1 to 1.5 eV narrower than the measured one, and we have no test on its other compounds."}, "notes": ["With divalent europium this gap depends on the code: VASP's is usually about 0.3 eV narrower than our DFT code's.", "HSE06 with spin–orbit coupling isn't set up here for magnets.", "Spin–orbit coupling, which is left out, may change this gap.", "Coordinates of k are in the reciprocal axes of the conventional cell.", "The remaining notes are on the crystal's structure and ground state.", "r²SCAN can make the volume of a compound of divalent Eu 5% too small.", "r²SCAN puts europium's filled 4f states too high, so the real gap may be much wider than r²SCAN's.", "The ground state's two gaps alone don't show whether spin–orbit coupling has inverted the bands.", "r²SCAN can choose the wrong magnetic order, or give one to a crystal that really has none."], "caution": "The crystal's structure or ground state is in some doubt; see the notes after the results.", "structure": {"origin_choice": 2, "cell": {"a": 5.38, "c": 11.735}, "sites": [["Eu", "4a", 0, 0.25, 0.125], ["W", "4b", 0, 0.25, 0.625], ["O", "16f", 0.147, 0.012, 0.7085]], "relaxed_in": "r²SCAN", "starting_structure": "a calculated one from the Open Quantum Materials Database"}, "values": {"band_gap_eV": 1.67, "gap_type": "direct", "valence_top_at": "Γ", "conduction_bottom_at": "Γ", "least_direct_gap_eV": 1.67, "band_gap_with_spin_orbit_eV": null}, "ground_state": {"method": "r²SCAN", "program": "our DFT code", "energy_above_hull_meV_per_atom": 0, "band_gap_eV": 0.26, "band_gap_with_spin_orbit_eV": 0.14, "magnetic_order": "ferromagnetic"}, "notes_on_the_results": {"notes": ["Both edges belong to the majority spin.", "The valence bands are as high at the zone-boundary point k = (0.5, 0.5, 0), to within 0.01 eV.", "The remaining notes are on the crystal's structure and ground state.", "Learned potentials relaxed some other structures of this formula and put them higher, and DFT didn't calculate them, so one may still be lower."]}, "run_times": {"this_property": ["Our DFT code, HSE06 single point with band energies (12 atoms, 4×4×4 k-mesh, bands at 2 k-points, spin-polarised): 39 s on 16 vCPUs (Intel Xeon)."]}}